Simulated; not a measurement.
{"formula": "ZrAl2Si", "space_group": "Cmcm", "property": "relaxed structure and formation energy", "method": {"name": "r²SCAN", "program": "dft", "known_error": "On alloys and other crystals with few anions or none in our tests, it missed measured formation enthalpies by 0.05 eV per atom and volumes by 1.5% on average. Its competing phases and elements may have used any of our builds. Put on one zero, their energies agreed within 0.13 meV per atom in nine of ten, but about one magnetic run in fifty ended in another state."}, "notes": ["A learned potential took the relaxation's first steps, and DFT finished it. No distortion of lower symmetry was looked for, except any that an order of spins or orbitals brings, so the crystal may be unstable against one.", "The hull is built from a list of measured and predicted phases of these elements, in the same method. Most of those were relaxed by a learned potential and then loosely by DFT, which in a few left the potential's cell as it was.", "In our tests the cohesive energies of 22 transition metals missed by 0.4 eV per atom on average, and a compound carries its elements' errors in proportion.", "The states at the Fermi level are averaged over about 0.1 eV.", "The formation energy is relative to ω-Zr (lower in r²SCAN than its usual form), fcc Al and diamond Si."], "values": {"formation_energy_eV_per_atom": -0.444, "energy_above_hull_meV_per_atom": 70, "cohesive_energy_eV_per_atom": 4.83, "band_gap_eV": 0.0, "states_at_fermi_level_per_eV_per_atom": 0.27, "unenhanced_sommerfeld_coefficient_mJ_per_K2_per_mol_of_atoms": 0.64, "density_g_per_cm3": 4.32, "volume_Å3_per_atom": 16.64, "magnetic_order": "none", "dimensions_of_bonding": 3, "is_polar": false, "nearest_neighbours_Å": {"Al–Si": 2.57, "Zr–Si": 2.73}, "neighbours": {"Zr": "3 Si (2 at 2.73 and 1 at 2.76 Å) and 10 Al (8 at 3.02 and 2 at 3.23 Å)", "Al": "3 Si (2 at 2.57 and 1 at 2.58 Å), 4 Al (1 at 2.65, 1 at 2.93 and 2 at 3.00 Å) and 5 Zr (4 at 3.02 and 1 at 3.23 Å) [distorted cuboctahedron]", "Si": "6 Al (4 at 2.57 and 2 at 2.58 Å) and 3 Zr (2 at 2.73 and 1 at 2.76 Å)"}, "shortest_distances_of_other_pairs_Å": {"Zr–Zr": 3.79, "Si–Si": 3.79}, "lowest_mixture_of_other_formulas": [{"formula": "ZrAl3", "space_group": "I4/mmm", "share_of_atoms": 0.667, "formation_energy_eV_per_atom": -0.525, "structure_is_from": "the Materials Project"}, {"formula": "ZrSi2", "space_group": "Cmcm", "share_of_atoms": 0.25, "formation_energy_eV_per_atom": -0.658, "structure_is_from": "the Materials Project"}, {"formula": "Si", "share_of_atoms": 0.083}], "energy_above_that_mixture_meV_per_atom": 70}, "structure": {"cell": {"a": 3.795, "b": 9.441, "c": 7.432}, "sites": [["Zr", "4c", 0, 0.0608, 0.25], ["Al", "8f", 0, 0.3658, 0.0527], ["Si", "4c", 0, 0.769, 0.25]], "relaxed_in": "r²SCAN", "before_relaxation": {"source": "a calculated one from the Alexandria database", "space_group": "Cmcm", "cell": {"a": 3.803, "b": 9.468, "c": 7.518}, "sites": [["Zr", "4c", 0, 0.0611, 0.25], ["Al", "8f", 0, 0.3658, 0.0518], ["Si", "4c", 0, 0.7694, 0.25]]}}, "notes_on_the_results": {"notes": ["Another structure of this formula, one from Alexandria in space group I4/mmm, lies 27 meV per atom below the crystal. That structure has a formation energy of −0.472 eV per atom and 16.6 Å³ per atom, and is listed with 4 atoms in its primitive cell. On its own mesh of k-points, that structure's gap is zero in r²SCAN.", "No moments survive from a start with parallel spins.", "Its electrons could fill whole bands, but these overlap the next by at least 0.89 eV."]}, "run_times": {"relaxation_and_ground_state": ["The learned potential PET-MAD, first guess at the structure, which DFT may not use (8 atoms): 11 s on 4 vCPUs (AMD EPYC).", "r²SCAN single point, 4 runs (8 atoms): from 10 s (240 k-points, spin-polarised, light settings) to 25 s (640 k-points) on 4 vCPUs (Intel Xeon), summing to 62 s.", "r²SCAN relaxation (8 atoms, 288 k-points, 7 steps): 7 s on 16 vCPUs (Intel Xeon).", "r²SCAN single point with band energies (8 atoms, 432 k-points, bands at 292 k-points): 5 s on 16 vCPUs (Intel Xeon).", "Together these used 8.1 vCPU-minutes."]}}